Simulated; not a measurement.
{"formula": "Ti9Zn2Ga", "space_group": "P4/mmm", "property": "electric field gradients and quadrupole couplings", "method": {"name": "r²SCAN", "program": "dft", "known_error": "In our tests on 74 crystals, none a known magnet or with a U, 83 quadrupole couplings lay typically 10% from the measured ones, but small ones can be far off, and in four salts with nearly degenerate d orbitals Fe's Mössbauer splittings were mostly 1.6 to 3 times too large."}, "notes": ["The gradients are for atoms at rest. Vzz is the tensor's principal value of largest size. A coupling is the size of eQVzz/h, for the isotope's tabulated quadrupole moment Q (Stone, IAEA, INDC(NDS)-0833, 2021). A site's number counts its element's sites in the structure's order.", "The gradients are those of the magnetic state, whose order, uneven filling of the orbitals or slight distortion can give a site a gradient or an asymmetry that the structure's symmetry forbids. Where it makes a site's atoms differ, the largest is given. An NQR line leaves out the hyperfine field of that order, which would split it.", "The remaining notes are on the crystal's structure and ground state.", "r²SCAN can give a metal moments that are too large, or that the real one lacks, and can choose the wrong order."], "caution": "Some of these results are doubtful; see the notes after them.", "values": {"sites": {"Ti1": {"Vzz_1e21_V_per_m2": -2.65, "asymmetry": 0.0, "isotope": "49Ti", "quadrupole_coupling_size_MHz": 15.9, "highest_NQR_line_MHz": 3.4}, "Ti2": {"Vzz_1e21_V_per_m2": -0.77, "asymmetry": 0.92, "isotope": "49Ti", "quadrupole_coupling_size_MHz": 4.6, "highest_NQR_line_MHz": 0.896}, "Ti3": {"Vzz_1e21_V_per_m2": -0.96, "asymmetry": 0.0, "isotope": "49Ti", "quadrupole_coupling_size_MHz": 5.75, "highest_NQR_line_MHz": 1.23}, "Ti4": {"Vzz_1e21_V_per_m2": -1.71, "asymmetry": 0.48, "isotope": "49Ti", "quadrupole_coupling_size_MHz": 10.2, "highest_NQR_line_MHz": 2.14}, "Zn": {"Vzz_1e21_V_per_m2": -0.21, "asymmetry": 0.0, "isotope": "67Zn", "quadrupole_coupling_size_MHz": 0.623, "highest_NQR_line_MHz": 0.187}, "Ga": {"Vzz_1e21_V_per_m2": -0.55, "asymmetry": 0.0, "Vzz_axis": "along c", "isotope": "69Ga", "quadrupole_coupling_size_MHz": 2.29, "highest_NQR_line_MHz": 1.15}}}, "structure": {"cell": {"a": 4.022, "c": 11.981}, "sites": [["Ti", "1a", 0, 0, 0], ["Ti", "2e", 0, 0.5, 0.5], ["Ti", "2g", 0, 0, 0.3339], ["Ti", "4i", 0, 0.5, 0.1662], ["Zn", "2h", 0.5, 0.5, 0.3338], ["Ga", "1c", 0.5, 0.5, 0]], "relaxed_in": "r²SCAN", "starting_structure": "a calculated one from the Alexandria database"}, "ground_state": {"method": "r²SCAN", "program": "dft", "energy_above_hull_meV_per_atom": 14, "magnetic_order": "antiferromagnetic"}, "notes_on_the_results": {"notes": ["By Löwdin's projections, Ga's p orbital along the axis of Vzz holds 1.02 electrons, and the two across it 0.98 each on average. These counts move charge from anions to cations, so they compare only between sites with like neighbours, and to about 0.03 electron. In our tests an imbalance of under 0.2 electron followed the gradient poorly.", "At Ti1, Ti2, Ti3, Ti4 and Zn, a coarser mesh of k-points may change the gradient by up to a quarter, or by 0.04 × 10²¹ V/m² where it is small.", "Where the asymmetry is near 1, Vzz's sign and axis say little."]}, "run_times": {"this_property": ["r²SCAN single point with electric field gradients, 2 runs (24 atoms, spin-polarised): 64 s (288 k-points) and 87 s (484 k-points) on 16 vCPUs (AMD EPYC).", "r²SCAN single point (24 atoms, 242 k-points, spin-polarised): 72 s on 16 vCPUs (AMD EPYC).", "Together these used 59 vCPU-minutes."]}}